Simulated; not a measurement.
{"formula": "SrO", "space_group": "Fm-3m", "property": "electronic permittivity and Born charges", "method": {"name": "HSE06 perturbation theory, with the ions held, on the structure from r²SCAN", "program": "dft", "known_error": "In our tests of HSE06 on 19 crystals without moments, the electronic permittivity was typically 2% from the measured one, and at worst 35% too low."}, "notes": ["The indices and the reflectance, at normal incidence, hold well below the gap and above the vibrations, and the polarisability is by Clausius and Mossotti's relation.", "The structure's stability wasn't tested in HSE06.", "The remaining notes are on the crystal's structure and ground state.", "The gap in r²SCAN is typically 20 to 30% too narrow, by our tests."], "caution": "The crystal's structure or ground state is in some doubt; see the notes after the results.", "values": {"electronic_permittivity": 3.36, "refractive_index": 1.83, "principal_refractive_indices": [1.834, 1.834, 1.834], "birefringence": 0.0, "reflectance_below_the_gap": 0.087, "electronic_polarisability_Å3_per_formula_unit": 3.61, "electronic_permittivity_tensor": [[3.36, 0, 0], [0, 3.36, 0], [0, 0, 3.36]], "born_charges_e": [{"site": "Sr", "mean": 2.4}, {"site": "O", "mean": -2.4}]}, "measured": ["The measured electronic permittivity is 3.46 (quoted on the web site homepages.ucl.ac.uk).", "The measured refractive index is 1.869, for light of 600 nm (quoted by Solovev et al., arXiv:2609.17290, 2026).", "An index that is measured with visible or near-infrared light lies above its long-wavelength limit, and the more so the nearer the light is to the gap.", "Measured: electronic permittivity 3.31 (square of refractive index, labelled sodium D line).", "Measured: electronic permittivity 3.31 (NaCl type).", "Measured: refractive index 1.87 (average index).", "Measured: refractive index 1.87 (at 589.3 nm, 293 K).", "Measured: refractive index 1.87 (rock-salt, at 589 nm)."], "structure": {"cell": {"a": 5.16}, "sites": [["Sr", "4a", 0, 0, 0], ["O", "4b", 0.5, 0.5, 0.5]], "relaxed_in": "r²SCAN", "starting_structure": "a measured one from the Crystallography Open Database"}, "ground_state": {"method": "r²SCAN", "program": "dft", "energy_above_hull_meV_per_atom": 0, "magnetic_order": "none"}, "notes_on_the_results": {"notes": ["The remaining notes are on the crystal's structure and ground state.", "Learned potentials relaxed some other structures of this formula and put them higher, and DFT didn't calculate them, so one may still be lower."]}, "run_times": {"this_property": ["HSE06 single point (2 atoms, 4×4×4 k-mesh): 4 s on 16 vCPUs (Intel Xeon).", "HSE06 DFPT permittivity and Born charges with their ground state (2 atoms, 4×4×4 k-mesh, 6×6×6 k-mesh for the field's response in a reduced basis, 4×4×4 k-mesh for the exact exchange in that response): 16 s on 16 vCPUs (Intel Xeon).", "Together these used 5.3 vCPU-minutes."]}}